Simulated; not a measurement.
{"material": "amorphous Hf₉₃La₇ oxide", "family": "amorphous high-κ oxides", "design": {"base": "Hf", "second": "La", "second_percent": 7, "third": null, "third_percent": 0, "fourth": null, "fourth_percent": 0, "nitrogen": 0}, "nominal_atomic_percent": {"Hf": 31.37, "La": 2.36, "O": 66.27}, "method": "The learned potential PET-MAD-S 1.6 cooled 6 melts of about 100 atoms (starting temperature 4400 to 4500 K) at 96 to 99 K/ps, with its pressure corrected to DFT's, to 45% of their starting temperature, and then to 300 K in a few ps. r²SCAN+rVV10 then relaxed each glass's atoms and volume at 0 K. Springs kept the hot anions from pairing. So fast a quench leaves more disorder than a real glass has, and the composition may really crystallise or unmix. VASP then calculated the cells in r²SCAN+rVV10 at one k-point, without spin. A cell counts as relaxed if no force is over 0.15 eV/Å. A learned potential proposes how the ions follow a strain or a field, and directions in which it slides are pinned. That can leave one cell's modulus a fifth too high. The moduli are Voigt's averages, an upper bound. Neighbours are counted within 1.32 times the cation's usual distance to its three nearest anions, and their means are over the cations. The mean bond length averages each kind of bond's median. The formation energy is from the elements' crystals and molecules, whose runs had their own cutoff and k-meshes, with no correction. The electrons' responses are plain r²SCAN's. The spectrum is of independent electrons on a finer mesh, with the empty bands raised by HSE06's shift. Tauc's line is fitted where α is 30,000 to 200,000 per cm, and no gap is given where it ends well below the cells' lowest transitions. The index is at 633 nm, from ε∞ in a finite field, with that spectrum's dispersion.", "check_against_measurements": {"summary": "Against measurements on dense films and bulk glasses of oxides and oxynitrides, this method's mean error, and its root-mean-square error in a change, were: density 1% low and 5% (45 cases); Young's modulus 18% low and 21% (29 cases); index 1% high and 3% (34 cases); dielectric constant κ 3% low and 37% (76 cases); Tauc gap 13% low and 23% (31 cases, and 1 with no value). Over amorphous materials of all sorts, they were 1% high and 2% for 50 bond lengths, and 1% high and 13% for 53 coordination numbers. No formation energy or thermal conductivity was compared.", "properties": {"density": {"bar": "met", "least_change_taken_as_resolved": "12%"}, "Young's modulus": {"bar": "missed, with an error in a change of 21% (23% among films), against a bar of 11% and 64% for predicting no change", "least_change_taken_as_resolved": "26%"}, "refractive index": {"bar": "missed, with an error in a change of 4.1% among films, against a bar of 3.5% and 19% for predicting no change", "least_change_taken_as_resolved": "7%"}, "dielectric constant κ": {"bar": "missed, with an error in a change of 37% (45% among films), against a bar of 15% and 90% for predicting no change", "least_change_taken_as_resolved": "57%"}, "Tauc gap": {"bar": "missed, with an error in a change of 23%, against a bar of 9% and 39% for predicting no change", "least_change_taken_as_resolved": "26%"}, "mean bond length": {"bar": "missed, with an error in a change of 2.7% among films, against a bar of 2% and 22% for predicting no change", "least_change_taken_as_resolved": "4%"}, "mean coordination number": {"bar": "missed, with an error in a change of 13% (15% among films), against a bar of 10% and 69% for predicting no change", "least_change_taken_as_resolved": "17%"}}}, "density_g_per_cm3": {"mean": 9.197, "standard_error": 0.058, "cells": 6}, "youngs_modulus_gpa": {"mean": 139.93, "standard_error": 4.505, "cells": 5}, "refractive_index": {"mean": 2.086, "standard_error": 0.006, "cells": 4}, "static_dielectric_constant": {"mean": 19.764, "standard_error": 0.532, "cells": 4}, "tauc_gap_ev": {"mean": 5.428, "standard_error": 0.082, "cells": 4}, "mean_coordination": {"mean": 6.49, "standard_error": 0.05, "cells": 6}, "mean_bond_length_angstrom": {"mean": 2.135, "standard_error": 0.006, "cells": 6}, "formation_energy_ev_per_atom": {"mean": -3.736, "standard_error": 0.007, "cells": 6}, "reuss_lower_bound_on_youngs_modulus_gpa": 124.827, "neighbours": {"Hf": {"O": {"number": 6.41, "median_distance_angstrom": 2.104}}, "La": {"O": {"number": 7.571, "median_distance_angstrom": 2.486}}, "O": {"Hf": {"number": 3.035, "median_distance_angstrom": 2.104}, "La": {"number": 0.267, "median_distance_angstrom": 2.486}}}, "spectrum": {"note": "Near and below the gap it includes the defect states that so fast a quench leaves.", "photon_energy_ev": [4.4, 4.9, 5.4, 5.9, 6.4, 6.9, 7.4, 7.9, 8.4], "epsilon_2": [0.0, 0.0, 0.031, 0.309, 1.106, 2.511, 4.093, 5.04, 5.439]}, "notes_on_the_results": {"remarks": ["Cell 1 gave no elastic constants. They came out unstable, which this method's noise can cause.", "HSE06's highest filled and lowest empty levels at Γ, which may be a defect's, lie 5.14, 5.64, 5.19, 5.47 eV apart in the cells. It puts the six levels on each side of the gap 1.12 eV further apart, on average, than r²SCAN does.", "Tauc's line is fitted to the cells' mean r²SCAN spectrum of independent electrons, raised by that much, where α is 30,000 to 200,000 cm⁻¹. α first reaches 10,000 cm⁻¹ at 5.65 eV and 100,000 cm⁻¹ at 6.30 eV.", "The cells' own indices are 2.078, 2.084, 2.103, 2.080, and those cells' mean density is 9.180 g/cm³."]}, "run_times": ["melt and quench on the learned potential PET-MAD-S 1.6 (with VASP's single points, to correct its pressure), 5 runs (98 to 101 atoms): 5,429 to 7,865 s each on 4 vCPUs (AMD EPYC, Intel Xeon).", "r²SCAN+rVV10 relaxation in VASP, 6 runs (98 to 101 atoms): 375 to 1,307 s each on 16 vCPUs (AMD EPYC, Intel Xeon).", "r²SCAN response to a field in VASP, 4 runs (98 to 101 atoms): 1,708 to 3,532 s each on 16 vCPUs (AMD EPYC).", "r²SCAN+rVV10 force constants in VASP, 4 runs (98 to 101 atoms): 823 to 1,773 s each on 16 vCPUs (AMD EPYC, Intel Xeon).", "r²SCAN+rVV10 elastic constants in VASP, with no result: 1,615 s on 16 vCPUs (AMD EPYC).", "HSE06 levels in VASP, 4 runs (98 to 101 atoms): 257 to 376 s each on 16 vCPUs (AMD EPYC, Intel Xeon).", "r²SCAN optical spectrum in VASP, 4 runs (98 to 101 atoms): 678 to 1,251 s each on 16 vCPUs (AMD EPYC, Intel Xeon).", "r²SCAN+rVV10 elastic constants in VASP, 5 runs (98 to 101 atoms): 1,070 to 2,668 s each on 16 vCPUs (AMD EPYC, Intel Xeon).", "melt and quench on the learned potential PET-MAD-S 1.6 (100 atoms): 3,778 s on 4 vCPUs (Intel Xeon)."]}